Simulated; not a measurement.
{"formula": "CoO2", "space_group": "C2/m", "property": "altermagnetism and spin splitting", "method": {"name": "r²SCAN+U (U = 2.3 eV on Co)", "program": "dft", "known_error": "Its classing of a given order agreed with a second analysis for all 137 antiferromagnets in our tests, so it is as sure as the calculated order and structure."}, "notes": ["The remaining notes are on the crystal's structure and ground state.", "A crystal with this formula and space group has been made, but this one began from another, predicted structure, and needn't have the same arrangement of atoms.", "r²SCAN+U can choose the wrong magnetic order, or give one to a crystal that really has none."], "caution": "The crystal's structure or ground state is in some doubt; see the notes after the results.", "structure": {"cell": {"a": 13.274, "b": 2.839, "c": 4.271, "beta": 91.08}, "sites": [["Co", "2a", 0, 0, 0], ["Co", "4i", 0.3417, 0, 0.4897], ["O", "4i", 0.1034, 0, 0.2897], ["O", "4i", 0.2244, 0, 0.7154], ["O", "4i", 0.4414, 0, 0.2081]], "relaxed_in": "r²SCAN+U (U = 2.3 eV on Co)", "starting_structure": "a guess, made by putting other elements into another crystal's structure, and relaxing or resizing it with learned potentials"}, "values": {"is_altermagnet": false, "largest_spin_moment_within_a_sphere_μB": 0.72}, "ground_state": {"method": "r²SCAN+U", "program": "dft", "energy_above_hull_meV_per_atom": 151, "magnetic_order": "antiferromagnetic"}, "notes_on_the_results": {"notes": ["In the calculated order, spins are opposed in all of the Co2–Co2 pairs at 2.82 Å and in none of the Co1–Co1 pairs at 2.84 Å. An element's sites are numbered as they come in the structure. The real crystal's pattern can be another.", "It isn't an altermagnet, since a translation takes one spin's atoms to the other's, which makes the two spins' bands the same at every k-point. None of the orders that were searched is one.", "The remaining notes are on the crystal's structure and ground state.", "Another structure of this formula, one from our own calculations in space group Pnnm, lies 23 meV per atom below the crystal.", "The crystal comes out as a metal with its U, which suits insulators: a U favours moments, and an order of charges or orbitals that would open a gap can be missed."]}}